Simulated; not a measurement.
{"formula": "La3SbO3", "space_group": "C2/m", "property": "point defect", "of": {"defect": "interstitial Sb"}, "method": {"name": "HSE06 supercell at one k-point, with the atoms held where r²SCAN left them after a search in PBEsol, and corrected for its size", "program": "VASP 6.6.1, with our DFT code for the band gap and the permittivities, and pydefect 0.10.1 for the correction"}, "notes": ["Charges from −1 to −3 were calculated, in a supercell of 70 atoms whose images lie 12.4 Å apart. There, at one mean-value k-point, away from Γ, VASP relaxed twelve defect structures with PBEsol, and then, with r²SCAN, the best at each charge that the defect held. A relaxation stops, often at its first step in the second functional, once it is predicted to gain under 4 meV more in the first or 8 meV in the second, and that gain is counted. One that runs out of steps may have up to 50 meV left. The size correction (after Kumagai and Oba) uses a static permittivity of 23 to 31 by axis.", "Only its likeliest places were calculated, so a lower one may have been missed. Only the nearest neighbours are listed, so longer bonds may be left out."], "caution": "Some of these results are doubtful; see the notes after them.", "structure": {"cell": {"a": 13.893, "b": 4.123, "c": 12.379, "beta": 118.66}, "sites": [["La", "4i", 0.1192, 0, 0.4442], ["La", "4i", 0.1279, 0, 0.8989], ["La", "4i", 0.3462, 0, 0.7933], ["Sb", "4i", 0.377, 0, 0.317], ["O", "4i", 0.064, 0, 0.2024], ["O", "4i", 0.3104, 0, 0.589], ["O", "4i", 0.3392, 0, 0.9883]], "relaxed_in": "r²SCAN", "starting_structure": "a measured one from the Crystallography Open Database"}, "values": {"host_band_gap_eV": 1.3, "stable_charges": null, "transition_levels": [{"charges": "0/-1", "above_valence_band_eV": null, "below_conduction_band_eV": null}, {"charges": "-1/-3", "above_valence_band_eV": 0.88, "below_conduction_band_eV": 0.42}]}, "ground_state": {"method": "r²SCAN", "program": "our DFT code", "energy_above_hull_meV_per_atom": 0, "magnetic_order": "none"}, "notes_on_the_results": {"notes": ["VASP then ran HSE06 on four of the defect's structures and on the perfect cell, with the atoms held. Those are the states that were stable in r²SCAN or might become so, and the hybrid hasn't tested any other charge. The valence-band top is the perfect cell's highest level, moved by r²SCAN's step from its k-point to the true top, and the gap of 1.3 eV is HSE06's by our DFT code. These values leave out spin–orbit coupling, which narrows the ground state's gap by 0.03 eV.", "The study in r²SCAN has these doubts. A separate search, for the crystal's doping limits, found this defect lower, with a formation energy at the valence-band top of 5.68 eV at a charge of −4. So which charges are stable isn't settled, nor is any level or energy that this undercuts. No charge more positive than −1 was calculated. The defect may rearrange again to take more carriers, so which of those are stable isn't known. The hybrid ran only on its structures, so a level beside a charge of 0 and −4 isn't settled here either.", "As the Fermi level rises through the gap, the defect's charge seems to go from 0 to −1, then −3. (0/−1) isn't settled: at a charge of 0, its hole might trap itself in so polar a crystal, and no distortion that would trap it was calculated. (−1/−3) lies 0.88 eV above the valence-band top and 0.42 eV below the conduction-band bottom. It takes more than one electron at once (negative U), and there the charge −2 lies 0.20 eV higher. It isn't known whether the defect can turn positive.", "Counting from the valence-band top, the study from r²SCAN's energies, in the same gap, has (0/−1) not settled; (−1/−3) at 0.76 eV. Not all of that study's levels are settled.", "At a charge of −3, it has 6 La at 2.89 to 3.24 Å and 6 O at 2.89 to 3.41 Å. At a charge of −1, it has 1 Sb at 2.77 Å and 5 La at 3.01 to 3.11 Å, and 3 O atoms have moved 1.3 to 1.4 Å away from it.", "At a charge of −1 at least one starting structure didn't settle, or rearranged the whole cell, and is left out. Much of the conduction-band bottom lies on La, whose 4f levels r²SCAN misplaces, so the defect's levels are less sure than usual.", "In the study in r²SCAN, the last electron at a charge of −3 is bound hardly more deeply, if at all, than one that traps itself in the perfect crystal, which gains perhaps 0.42 eV with its self-interaction avoided. So it may belong or pass to the host, and that charge may not be stable.", "The remaining notes are on the crystal's structure and ground state.", "At its size, the gap in r²SCAN is typically 20 to 40% too narrow, by our tests, and can be under half the real one."], "on_the_method": {"known_error": "This sort of defect wasn't checked systematically, but donors' levels deeper than 0.1 eV were 0.3 eV from measured ones on average, and anion vacancies' 0.5 eV."}}, "run_times": {"this_property": ["Our DFT code, HSE06 single point with band energies (14 atoms, 54 k-points, bands at 4 k-points): 6.5 min on 16 vCPUs (AMD EPYC).", "Our DFT code, r²SCAN single point with band energies (14 atoms, 100 k-points, bands at 4 k-points): 23 s on 4 vCPUs (AMD EPYC).", "Our DFT code, r²SCAN DFPT Γ-point phonons, permittivity and Born charges with their ground state (14 atoms, 80 k-points, 405-point k-mesh for the density and further k-points of its own for the field's response): 3.0 min on 16 vCPUs (AMD EPYC).", "pydefect, finite-size charge corrections, 24 runs: 2 to 5 s each on 4 vCPUs, summing to 71 s.", "Its runs, timed or not, include those on the perfect crystal, and the semilocal search for the defect's structures."]}}